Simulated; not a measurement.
{"formula": "Na2PbNp3S8", "space_group": "R3m", "property": "electric field gradients and quadrupole couplings", "method": {"name": "r²SCAN+rVV10", "program": "dft", "known_error": "In our tests on 74 crystals, none a known magnet or with a U, 83 quadrupole couplings lay typically 10% from the measured ones, but small ones can be far off, and in four salts with nearly degenerate d orbitals Fe's Mössbauer splittings were mostly 1.6 to 3 times too large."}, "notes": ["The gradients are for atoms at rest. Vzz is the tensor's principal value of largest size. A coupling is the size of eQVzz/h, for the isotope's tabulated quadrupole moment Q (Stone, IAEA, INDC(NDS)-0833, 2021). A site's number counts its element's sites in the structure's order.", "Spin–orbit coupling is left out, which can move the gradients at and beside Pb and Np. In our tests it moved some heavy elements' by next to nothing, and Bi's in Bi₂Se₃ by over half.", "We haven't compared a gradient at Pb with measurement, so the known error doesn't cover it.", "The gradients are those of the magnetic state, whose order, uneven filling of the orbitals or slight distortion can give a site a gradient or an asymmetry that the structure's symmetry forbids. Where it makes a site's atoms differ, the largest is given. An NQR line leaves out the hyperfine field of that order, which would split it.", "The remaining notes are on the crystal's structure and ground state.", "A partly filled 5f shell has several states in r²SCAN, and a calculation can end in one that is up to 0.1 eV per atom above the lowest, with another gap and another ranking of the magnetic orders.", "The ground state's moments on neptunium are the spins alone, without the orbital moments that spin–orbit coupling brings. The real moments on neptunium, and their order, may be quite different, or they may vanish.", "r²SCAN puts the filled 5f levels of neptunium too high and the empty ones too low, so the real gap may be much wider than r²SCAN's.", "With spin–orbit coupling a gap in r²SCAN+rVV10 is usually too narrow, so it needn't be nearer the real one than the gap without.", "r²SCAN+rVV10 can choose the wrong magnetic order, or give one to a crystal that really has none."], "structure": {"cell": {"a": 8.178, "c": 20.048}, "sites": [["Na", "3a", 0, 0, 0], ["Na", "3a", 0, 0, 0.3764], ["Pb", "3a", 0, 0, 0.6143], ["Np", "9b", 0.1689, 0.8311, 0.8293], ["S", "3a", 0, 0, 0.2356], ["S", "3a", 0, 0, 0.7599], ["S", "9b", 0.1533, 0.8467, 0.0928], ["S", "9b", 0.1838, 0.8162, 0.5697]], "relaxed_in": "r²SCAN+rVV10", "starting_structure": "a calculated one from the Alexandria database"}, "values": {"sites": {"Na1": {"Vzz_1e21_V_per_m2": -0.31, "asymmetry": 0.01, "Vzz_axis": "along c", "isotope": "23Na", "quadrupole_coupling_size_MHz": 0.773, "highest_NQR_line_MHz": 0.387}, "Na2": {"Vzz_1e21_V_per_m2": 0.057, "asymmetry": 0.07, "Vzz_axis": "along c (towards a neighbouring S)", "isotope": "23Na", "quadrupole_coupling_size_MHz": 0.144, "highest_NQR_line_MHz": 0.072}, "Pb": {"Vzz_1e21_V_per_m2": 9.55, "asymmetry": 0.03}, "Np": {"Vzz_1e21_V_per_m2": null}, "S1": {"Vzz_1e21_V_per_m2": -0.58, "asymmetry": 0.02, "isotope": "33S", "quadrupole_coupling_size_MHz": 0.971, "highest_NQR_line_MHz": 0.485}, "S2": {"Vzz_1e21_V_per_m2": 2.42, "asymmetry": 0.01, "isotope": "33S", "quadrupole_coupling_size_MHz": 4.05, "highest_NQR_line_MHz": 2.03}, "S3": {"Vzz_1e21_V_per_m2": -1.11, "asymmetry": 0.02, "isotope": "33S", "quadrupole_coupling_size_MHz": 1.86, "highest_NQR_line_MHz": 0.928}, "S4": {"Vzz_1e21_V_per_m2": 4.2, "asymmetry": 0.46, "isotope": "33S", "quadrupole_coupling_size_MHz": 7.05, "highest_NQR_line_MHz": 3.65}}}, "ground_state": {"method": "r²SCAN+rVV10", "program": "dft", "energy_above_hull_meV_per_atom": 100, "magnetic_order": "antiferromagnetic"}, "notes_on_the_results": {"notes": ["In 10²¹ V/m², Vzz comes out as +20.3 (asymmetry 0.62) at Np. That isn't given as a value, since the f shell may be partly filled, and this calculation can't be relied on for which of its orbitals are filled."]}, "run_times": {"this_property": ["r²SCAN+rVV10 single point with electric field gradients (28 atoms, 64 k-points, spin-polarised): 15 min on 16 vCPUs (Intel Xeon)."]}}